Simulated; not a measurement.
{"formula": "Ga4HCl6", "space_group": "Pmn2_1", "property": "spin–orbit splittings at the band edges", "method": {"name": "r²SCAN with spin–orbit coupling", "program": "dft", "known_error": "In our tests on 11 semiconductors with no atom heavier than tellurium, r²SCAN's split-off energies were typically 5% under the measured ones (in Carrier and Wei, arXiv:cond-mat/0403409), while its gaps are usually too narrow, and its spin splittings have had only one test against measurement (Sakano et al., arXiv:1205.3005)."}, "notes": ["The bands, and so the gap, were made self-consistent with spin–orbit coupling, with no atom moved.", "Coordinates of k are in the reciprocal axes of the conventional cell.", "The remaining notes are on the crystal's structure and ground state.", "The gap of a halide in r²SCAN+rVV10 is typically 25 to 35% too narrow, by our tests."], "values": {"r²SCAN_gap_without_the_coupling_eV": 3.63, "r²SCAN_gap_with_the_coupling_eV": 3.61, "valence_top_at": "zone-boundary point k = (0.5, 0.5, 0.5)", "conduction_bottom_at": "near k = (0, 0.31, 0.21)", "valence_spin_splitting_meV": 0, "conduction_spin_splitting_meV": 26}, "structure": {"cell": {"a": 14.084, "b": 9.263, "c": 7.969}, "sites": [["Ga", "2a", 0, 0.015, 0], ["Ga", "2a", 0, 0.074, 0.2929], ["Ga", "2a", 0, 0.4299, 0.032], ["Ga", "2a", 0, 0.75, 0.6188], ["Ga", "4b", 0.227, 0.1749, 0.6888], ["Ga", "4b", 0.2264, 0.4044, 0.3006], ["H", "4b", 0.2197, 0.3338, 0.4755], ["Cl", "2a", 0, 0.1813, 0.7973], ["Cl", "2a", 0, 0.2983, 0.3872], ["Cl", "4b", 0.1247, 0.9709, 0.4261], ["Cl", "4b", 0.124, 0.8778, 0.9172], ["Cl", "4b", 0.1288, 0.5118, 0.7375], ["Cl", "4b", 0.1361, 0.601, 0.2663], ["Cl", "4b", 0.1914, 0.2587, 0.0888]], "relaxed_in": "r²SCAN+rVV10", "starting_structure": "a calculated one from the Materials Project"}, "ground_state": {"method": "r²SCAN+rVV10", "program": "dft", "energy_above_hull_meV_per_atom": 35, "magnetic_order": "none"}, "notes_on_the_results": {"notes": ["Without the coupling, neither edge is a threefold level that lies clear of the other bands, so no split-off energy is given.", "Spins at the valence edge: the band's two branches lie within 1 meV of each other. At the zone-boundary point k = (0.5, 0.5, 0.5) the level is fourfold, or nearly, so no one linear coefficient describes it.", "Spins at the conduction edge: the band's two branches lie 26 meV apart, with their spins along [1 0 0]. The edge is a valley away from the k-points at which time reversal makes them meet, so it has no linear coefficient. Of such points the band comes nearest to the edge at the zone-boundary point k = (0, 0.5, 0), 79 meV higher, near which its branches part by 2αk, with α of 0.23 eV Å along [0 1 0] and next to nothing across it."]}, "run_times": {"this_property": ["r²SCAN single point (44 atoms, 12 k-points): 30 s on 4 vCPUs (AMD EPYC).", "r²SCAN single point (44 atoms, 36 k-points): 18 s on 16 vCPUs (AMD EPYC).", "r²SCAN single point with band energies, 2 runs (44 atoms, 12 k-points): 49 s (bands at 39 k-points) and 53 s (bands at 52 k-points) on 16 vCPUs (AMD EPYC).", "r²SCAN+SOC single point with band energies (44 atoms, 12 k-points, with a search for the band edges over many further k-points): 7.6 min on 16 vCPUs (AMD EPYC).", "Together these used 2.6 vCPU-hours."]}}